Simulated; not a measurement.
{"formula": "CuTi4N2S", "space_group": "P-6m2", "property": "orbital make-up of the electronic states", "method": {"name": "r²SCAN, with Löwdin's projections of the states", "program": "our DFT code", "known_error": "In our tests on 61 crystals, our DFT code and VASP agreed within 0.05 eV on a centre and 1 point on a share nine times in ten, but another choice of orbitals often changes a share by 10 to 60% of itself, and typically moves a centre by 0.1 eV, or by 0.3 for an early metal's d and 0.7 for a metal's p."}, "notes": ["Our DFT code projects the states on free atoms' orbitals, made orthogonal by Löwdin's method, and our own script averages over energy, so counts and shares are approximate.", "A shell's centre is the mean energy of the middle 80% of its filled states, over all its element's atoms, and its marks are the means around their 10% and 90% points. Its count includes its share of the bonds, so a formally empty shell has one too.", "What a shell has below the lowest energy that is counted, as in the 2s bands of N, O and F, is left out, so its count can be short.", "Energies are from the Fermi level, and states are counted down to −12 eV. A shell may have gaps between its marks, so its centre is a mean and needn't be a level. Weight in a distant band can pull a mark far out, and the centre too.", "Densities of states are of both spins, and are converged to about 5%, except beside narrow peaks and in dips. Those at the Fermi level are averaged over about 0.1 eV, so beside a steep edge they take in its tail.", "The rest of the states lies in shells that aren't named, such as most elements' outer s, or in no orbital, as between the atoms. Most metals' empty p shells aren't projected on, so their neighbours' counts and shares take in part of that weight."], "structure": {"cell": {"a": 3.075, "c": 11.948}, "sites": [["Cu", "1a", 0, 0, 0], ["Ti", "2g", 0, 0, 0.3573], ["Ti", "2h", "1/3", "2/3", 0.1693], ["N", "2i", "2/3", "1/3", 0.2603], ["S", "1d", "1/3", "2/3", 0.5]], "relaxed_in": "r²SCAN", "starting_structure": "a calculated one from the Open Quantum Materials Database"}, "values": {"filled_shells": {"Cu 3d": {"electrons_per_atom": 9.7, "centre_eV": -2.97, "lower_mark_eV": -3.4, "upper_mark_eV": -2.1}, "Ti 3d": {"electrons_per_atom": 2.7, "centre_eV": -2.82, "lower_mark_eV": -6.3, "upper_mark_eV": -0.3}, "N 2p": {"electrons_per_atom": 4.2, "centre_eV": -5.61, "lower_mark_eV": -6.8, "upper_mark_eV": -4.6}, "S 3p": {"electrons_per_atom": 4.6, "centre_eV": -5.63, "lower_mark_eV": -7.7, "upper_mark_eV": -3.1}}, "states_at_the_fermi_level_per_eV_per_atom": 0.6, "mean_states_per_eV_per_atom_in_ranges_from_the_fermi_level": {"−1.5 to 0 eV": 0.52, "−0.3 to 0 eV": 0.5, "0 to 0.3 eV": 0.54, "0 to 1.5 eV": 0.65}, "shares_at_the_fermi_level_percent": {"Ti 3d": 81, "Cu 3d": 4, "N 2p": 4, "S 3p": 2, "the rest": 10}, "states_at_the_fermi_level_per_eV_per_atom_of_its_element": {"Cu 3d": 0.21, "Ti 3d": 0.96, "N 2p": 0.089, "S 3p": 0.076}}, "ground_state": {"method": "r²SCAN", "program": "our DFT code", "energy_above_hull_meV_per_atom": 110, "magnetic_order": "none"}, "notes_on_the_results": {"notes": ["Within 1.5 eV of the Fermi level the density of states, per eV and atom and averaged over about 0.1 eV, is highest (0.90) at +1.30 eV. Within 1.5 eV of the Fermi level it is lowest (0.20) at −0.75 eV."]}, "run_times": {"this_property": ["Our DFT code, r²SCAN single point with density of states (8 atoms, 507 k-points, 3,750-point k-mesh for the density of states): 70 s on 4 vCPUs (Intel Xeon)."]}}